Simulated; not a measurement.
{"formula": "SrCaZnSbP", "space_group": "Cmc2_1", "property": "phonon spectrum", "method": {"name": "harmonic phonons by finite displacements in r²SCAN+rVV10", "program": "The DFT code for the forces and phonopy 4.13 for the interpolation, with our own scripts for the force constants and sums", "known_error": "In our tests of r²SCAN on insulators without moments, the highest optical frequency at Γ, without any longitudinal shift, was typically 1.3% from the measured one (91 crystals) and the entropy at 298 K 1.2% (62), with nine in ten within about 6 and 4%, but one soft polar mode was 30% too low."}, "notes": ["The force constants are from frozen waves at 6 distinct wavevectors, on a superlattice that is at least 8 Å across.", "The LO–TO splitting is from Born charges and ε∞ found by perturbation theory with r²SCAN.", "The optical frequencies at Γ are without the shift of the longitudinal modes.", "On a superlattice under 10 Å across the displacements may be off by 5% or more, since it has few of the long waves on which they rest.", "The sums over the modes are given whether or not the crystal survives to each temperature, and leave out anharmonicity and thermal expansion.", "An instability between the calculated wavevectors could be missed, as could a weak one to a uniform strain.", "The Debye temperature is that of a Debye spectrum with the same mean frequency, and can lie far from the usual one, which rests on the sound waves.", "The dispersion's lines are in the reciprocal axes of the conventional cell, and run from Γ up to the wave that doubles the primitive cell. A point with * is interpolated, which is least sure for the lowest branches, and can make a real mode imaginary. At ζ = 0 the longitudinal modes have their shift for that direction. On a superlattice under 10 Å across, a low mode with * can be off by half or more, as one was in our test of HfVGe.", "Wavevectors q are in the reciprocal axes of the conventional cell. After ≡ comes the shortest equivalent one.", "The values leave out spin–orbit coupling."], "caution": "The crystal's structure or ground state is in some doubt; see the notes after the results.", "structure": {"cell": {"a": 4.272, "b": 17.81, "c": 7.123}, "sites": [["Sr", "4a", 0, 0.0093, 0], ["Ca", "4a", 0, 0.1915, 0.2372], ["Zn", "4a", 0, 0.3642, 0.0627], ["Sb", "4a", 0, 0.1708, 0.7522], ["P", "4a", 0, 0.4225, 0.7712]], "relaxed_in": "r²SCAN+rVV10", "starting_structure": "a calculated one from the Open Quantum Materials Database"}, "values": {"has_imaginary_modes": false, "highest_frequency_cm-1": 341, "optical_frequencies_at_gamma_cm-1": [54, 56, 65, 84, 85, 87, 92, 97, 105, 119, 125, 126, 131, 136, 149, 166, 178, 183, 199, 200, 210, 218, 218, 220, 223, 320, 321], "highest_longitudinal_frequency_at_gamma_cm-1": 341, "frequencies_at_zone_boundary_cm-1": {"q = (1, 0, 0) ≡ (0, 1, 0)": [33, 44, 49, 49, 49, 72, 75, 81, 86, 96, 99, 99, 116, 122, 128, 130, 135, 151, 175, 175, 181, 199, 199, 207, 222, 222, 233, 244, 319, 333], "q = (0, 0, 1/2)": [49, 49, 50, 50, 66, 66, 84, 84, 85, 85, 106, 106, 121, 121, 132, 132, 141, 141, 173, 173, 192, 192, 200, 200, 222, 222, 228, 228, 333, 333], "q = (1, 0, 1/2) ≡ (0, 1, 1/2)": [51, 51, 52, 52, 66, 66, 80, 80, 84, 84, 111, 111, 124, 124, 133, 133, 143, 143, 172, 172, 191, 191, 200, 200, 222, 222, 224, 224, 335, 335], "q = (1/2, 1/2, 0)": [55, 65, 74, 77, 83, 88, 89, 91, 100, 102, 104, 114, 119, 123, 133, 148, 158, 159, 166, 173, 190, 191, 195, 196, 201, 204, 258, 269, 312, 316], "q = (1/2, 1/2, 1/2)": [62, 62, 66, 66, 77, 77, 92, 92, 105, 105, 123, 123, 126, 126, 131, 131, 162, 162, 172, 172, 192, 192, 198, 198, 205, 205, 261, 261, 312, 312]}, "dispersion_cm-1": {"(ζ, 0, 0)": {"ζ = 0": [0, 0, 0, 54, 56, 65, 84, 86, 87, 92, 97, 105, 119, 125, 126, 131, 137, 149, 166, 178, 183, 200, 203, 210, 218, 218, 223, 270, 320, 321], "ζ = 1/2*": [55, 66, 74, 76, 83, 89, 89, 94, 95, 103, 104, 113, 120, 122, 132, 148, 158, 159, 167, 172, 191, 191, 195, 195, 202, 203, 258, 269, 312, 316], "ζ = 1": [33, 44, 49, 49, 49, 72, 75, 81, 86, 96, 99, 99, 116, 122, 128, 130, 135, 151, 175, 175, 181, 199, 199, 207, 222, 222, 233, 244, 319, 333]}, "(0, ζ, 0)": {"ζ = 0": [0, 0, 0, 56, 56, 65, 84, 85, 87, 92, 97, 105, 125, 126, 126, 134, 136, 150, 166, 178, 183, 199, 200, 214, 218, 220, 223, 249, 320, 332], "ζ = 1/2*": [22, 25, 41, 50, 56, 60, 83, 83, 87, 94, 98, 104, 123, 124, 127, 129, 136, 150, 170, 179, 181, 199, 200, 209, 221, 223, 226, 247, 319, 332], "ζ = 1": [33, 44, 49, 49, 49, 72, 75, 81, 86, 96, 99, 99, 116, 122, 128, 130, 135, 151, 175, 175, 181, 199, 199, 207, 222, 222, 233, 244, 319, 333]}, "(0, 0, ζ)": {"ζ = 0": [0, 0, 0, 54, 57, 65, 84, 85, 87, 92, 104, 110, 119, 125, 131, 136, 141, 149, 166, 178, 183, 199, 200, 210, 218, 220, 223, 233, 321, 341], "ζ = 1/4*": [28, 29, 44, 58, 60, 61, 85, 85, 86, 89, 102, 111, 114, 128, 133, 135, 142, 144, 168, 178, 182, 199, 200, 204, 221, 222, 223, 232, 325, 339], "ζ = 1/2": [49, 49, 50, 50, 66, 66, 84, 84, 85, 85, 106, 106, 121, 121, 132, 132, 141, 141, 173, 173, 192, 192, 200, 200, 222, 222, 228, 228, 333, 333]}}, "density_of_states": {"bin_width_cm-1": 20, "percent_of_modes": [0, 1, 7, 11, 11, 11, 11, 6, 9, 8, 9, 4, 3, 1, 0, 4, 3]}, "mean_frequency_cm-1": 149, "mean_frequency_by_element_cm-1": {"Sr": 113, "Ca": 149, "Zn": 143, "Sb": 107, "P": 231}, "debye_temperature_of_the_mean_frequency_K": 285, "widest_gap_cm-1": 40, "branch_groups": [{"branches": 28, "range_cm-1": [0, 271], "kinetic_energy_percent": {"Sb": 21, "Sr": 21, "Ca": 21, "Zn": 20, "P": 16}}, {"branches": 2, "range_cm-1": [311, 341], "kinetic_energy_percent": {"P": 76, "Zn": 22}}], "zero_point_energy_meV_per_atom": 27.6, "vibrational_free_energy_meV_per_atom": {"50 K": 27, "100 K": 22, "200 K": 0, "298 K": -34, "600 K": -179, "1000 K": -431}, "vibrational_entropy_J_per_K_mol_atoms": {"50 K": 4.8, "100 K": 13.9, "200 K": 27.9, "298 K": 37.1, "600 K": 54.1, "1000 K": 66.7}, "isochoric_heat_capacity_J_per_K_mol_atoms": {"50 K": 9.0, "100 K": 17.2, "200 K": 22.3, "298 K": 23.7, "600 K": 24.6, "1000 K": 24.8}, "isochoric_specific_heat_at_298_K_J_per_g_K": 0.343, "mean_on_site_force_constant_N_per_m": {"Sr": 74, "Ca": 59, "Zn": 100, "Sb": 100, "P": 106}, "rms_displacement_along_one_axis_at_298_K_Å": {"Sr": 0.103, "Ca": 0.118, "Zn": 0.118, "Sb": 0.099, "P": 0.095}, "rms_displacement_along_one_axis_at_0_K_Å": {"Sr": 0.044, "Ca": 0.057, "Zn": 0.05, "Sb": 0.04, "P": 0.053}, "rms_displacement_by_axis_at_298_K_Å": {"Sr": {"a": 0.105, "b": 0.109, "c": 0.095}, "Ca": {"a": 0.104, "b": 0.095, "c": 0.148}, "Zn": {"a": 0.098, "b": 0.132, "c": 0.12}, "Sb": {"a": 0.089, "b": 0.1, "c": 0.106}, "P": {"a": 0.087, "b": 0.1, "c": 0.097}}}, "ground_state": {"method": "r²SCAN+rVV10", "program": "dft", "energy_above_hull_meV_per_atom": 55, "magnetic_order": "none"}, "notes_on_the_results": {"notes": ["The zone's boundary is listed only where a wave doubles the cell. The softest mode there has 32% of its kinetic energy on Zn, 28% on Sb, 21% on Sr and 10% on Ca, and moves the atoms mostly along c. Zn moves furthest.", "The remaining notes are on the crystal's structure and ground state.", "In r²SCAN+rVV10, a gap as narrow as this crystal's is often half the real one, or less."]}, "run_times": {"this_property": ["r²SCAN+rVV10 single point, 81 runs: from 16 s (10 atoms, 256 k-points) to 2.1 min (20 atoms, 128 k-points) on 16 vCPUs, summing to 82 min.", "r²SCAN DFPT permittivity and Born charges with their ground state (10 atoms, 120 k-points, 720-point k-mesh for the density and further k-points of its own for the field's response): 5.7 min on 16 vCPUs (Intel Xeon).", "phonopy, phonon spectrum and thermal properties from given force constants (10 atoms): 2 s on 4 vCPUs (AMD EPYC).", "phonopy, phonon density of states from given force constants (10 atoms): 2 s on 4 vCPUs (AMD EPYC).", "phonopy, phonon dispersion from given force constants (10 atoms): 1 s on 4 vCPUs (AMD EPYC).", "Together these used 23 vCPU-hours."]}}